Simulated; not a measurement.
{"formula": "Sr2Pd3AlGe4", "space_group": "P-4m2", "property": "optical response and colour of a metal", "method": {"name": "r²SCAN", "program": "dft", "known_error": "In our tests on 21 metals, its reflectance near 633 nm missed the measured one by 4 percentage points in the median, but by 19 to 28 in copper, TiN and AuAl₂, and in an earlier test by 38 in VN."}, "notes": ["The spectrum is that of independent particles, without local fields or spin–orbit coupling. The free electrons' damping isn't calculated, but taken as 0.1 eV. The transitions between bands are smeared by 0.1 eV, and their lifetimes, which would smooth peaks and dips, are left out.", "A reflectance is a flat surface's at normal incidence, and the colour is that of its mirror reflection in daylight. They and ε are means over polarisations. The film is free-standing and has that mean ε, and the sunlight is AM1.5G. The sphere is far smaller than the wavelength, and a value for a range is a mean over photon energy. The dip is the lowest clear local minimum from 390 to 750 nm, and its place is only rough.", "The lowest plasmon is taken as the first energy at which ε₁ rises through zero with an ε₂ under 2, or under 5 if that zero is sharp. The strongest peak of energy loss can lie far higher. Over 8 eV ε₁ often grazes zero, so the plasmon can be many eV wide, and another zero could have counted. Its energy hasn't been tested against measurement."], "structure": {"cell": {"a": 4.3, "c": 10.765}, "sites": [["Sr", "2g", 0, 0.5, 0.2544], ["Pd", "1a", 0, 0, 0], ["Pd", "2g", 0, 0.5, 0.6258], ["Al", "1b", 0.5, 0.5, 0], ["Ge", "1c", 0.5, 0.5, 0.5], ["Ge", "1d", 0, 0, 0.5], ["Ge", "2g", 0, 0.5, 0.862]], "relaxed_in": "r²SCAN", "starting_structure": "a calculated one from the Alexandria database"}, "values": {"unscreened_plasma_energy_of_free_electrons_eV": 4.8, "least_unscreened_plasma_energy_over_polarisations_eV": 3.26, "polarisation_of_plasmon_and_onset": "across c", "lowest_plasmon_eV": 13.21, "interband_onset_eV": null, "reflectance_percent": {"450 nm": 33, "550 nm": 52, "633 nm": 57, "650 nm": 59}, "permittivity_at_633_nm": {"ε1": -5.6, "ε2": 10}, "dip_in_reflectance": {"wavelength_nm": 460, "reflectance_percent": 32}, "interband_ε2": {"0.5 eV": 77, "0.75 eV": 44, "1 eV": 28, "1.25 eV": 20, "1.5 eV": 15, "2 eV": 10, "3 eV": 9.7, "5 eV": 7.2}, "plasmonic_quality_−ε1/ε2_at_633_nm": 0.54, "colour_CIELAB": {"L*": 77, "a*": 1, "b*": 18, "C*": 18}, "sunlight_absorbed_by_an_opaque_piece_percent": 39, "daylight_through_a_10_nm_film_percent": 43, "width_of_hyperbolic_range_eV": 0.0, "absorption_of_a_small_sphere_in_water_um2_per_um3": {"400 to 700 nm": 26, "700 to 1350 nm": 6.1}, "mean_interband_ε2_from_800_to_2500_nm": 34}, "ground_state": {"method": "r²SCAN", "program": "dft", "energy_above_hull_meV_per_atom": 69, "magnetic_order": "none"}, "notes_on_the_results": {"notes": ["The free electrons' plasma energy is 4.80 eV (5.4 across c and 3.3 along c). The plasmon is given for light polarised across c, where the crystal conducts best. That polarisation's ε₁ first rises through zero at 2.61 eV, but with an ε₂ of 7.9 that is too damped to count as a plasmon. The lowest zero that is sharp, or has little loss, is the plasmon at 13.21 eV. By axis, the lowest plasmons are: none under 8 eV (a zero at 2.61 eV is too damped) across c and 2.53 eV (a zero at 0.37 eV is too damped) along c.", "Up to 8 eV, the mean ε₂ of the transitions between bands has a local peak of 9.7 at 3.0 eV. For light polarised across c, the ε₂ of the transitions between bands is already over 1 at 0.3 eV, the lowest energy that is looked at, so no onset is given. A clear window, in which it stays under 1 just above the plasmon, is looked for only where the plasmon lies under 5 eV.", "At 633 nm, depending on the polarisation, it reflects 55% across c and 60% along c, a contrast of 5 points.", "Between 0.5 and 5 eV, a small sphere of it in water absorbs with its most prominent peak at 2.42 eV, where its cross-section for each volume is 37 μm² per μm³ and ε is −2.2 + 4.6i for the polarisation that absorbs most. By 5 eV that cross-section has risen further, to 62. The sphere's plasmon needs ε₁ near −3.5 and a small ε₂.", "From 2.93 eV to 3.39 eV, ε₁ is negative for one polarisation and positive for another, and that is the widest of several such stretches. But to count as hyperbolic it has to be larger in size than ε₂ in both, and no such range is 0.05 eV wide. Within that stretch it comes nearest at 3.12 eV, where ε is −1.6 + 9.1i across c and 4.8 + 9.2i along c."]}, "run_times": {"this_property": ["r²SCAN single point with independent-particle optics (10 atoms, 294 k-points, 147-point k-mesh for the optics, 152 bands, k·p interpolation between the k-points): 78 s on 4 vCPUs (AMD EPYC)."]}}